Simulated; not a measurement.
{"formula": "RhCuZn4", "space_group": "Cmcm", "property": "plasma frequency and Fermi velocity", "method": {"name": "r²SCAN", "program": "The DFT code and BoltzTraP2 26.3.1", "known_error": "In our tests on 28 metals, its plasma frequencies missed the measured ones by 13% in the median and were mostly too high, most of all in the magnets Fe and FeSn, at 1.7 and 2.6 times the measured."}, "notes": ["BoltzTraP2 interpolated the bands from 1567 irreducible k-points. The sums over the Fermi surface are at 300 K, without spin–orbit coupling. The plasma frequency is Drude's, unscreened. All electrons are taken to have one mean free path λ, which isn't calculated. Correlations that make electrons heavier are left out."], "structure": {"cell": {"a": 3.783, "b": 11.225, "c": 7.479}, "sites": [["Rh", "4c", 0, 0.1601, 0.25], ["Cu", "4c", 0, 0.8385, 0.25], ["Zn", "4a", 0, 0, 0], ["Zn", "4c", 0, 0.4999, 0.25], ["Zn", "8f", 0, 0.3273, 0.5003]], "relaxed_in": "r²SCAN", "starting_structure": "a calculated one from the Alexandria database"}, "values": {"plasma_frequency_eV": 5.57, "rms_fermi_velocity_1e5_m_per_s": 6.66, "resistivity_times_mean_free_path_1e-16_ohm_m2": 11.1, "lowest_plasma_frequency_eV": 5.11, "highest_plasma_frequency_eV": 6.1, "resistivity_times_mean_free_path_along_best_axis_1e-16_ohm_m2": 9.37, "resistivity_times_mean_free_path_along_worst_axis_1e-16_ohm_m2": 12.6}, "ground_state": {"method": "r²SCAN", "program": "dft", "energy_above_hull_meV_per_atom": 59, "magnetic_order": "none"}, "notes_on_the_results": {"notes": ["The plasma frequency is 6.10 eV along a, 5.44 along c and 5.11 along b, with a root mean square of 5.57. On their own k-mesh, these sums have 0.35 states per eV and atom at the Fermi level.", "The resistivity times λ is 9.37 × 10⁻¹⁶ Ω m² along a, 11.9 along b and 12.6 along c, with a harmonic mean of 11.1."]}, "run_times": {"this_property": ["r²SCAN single point with band energies, 8 runs (12 atoms, 288 k-points): from 12 s (bands at 88 k-points) to 24 s (bands at 784 k-points) on 16 vCPUs (AMD EPYC), summing to 2.5 min.", "BoltzTraP2, band interpolation and Boltzmann transport, 4 runs (12 atoms): from 8 s (6 bands, 88 irreducible k-points) to 25 s (7 bands, 1,567 irreducible k-points) on 4 vCPUs (AMD EPYC), summing to 55 s.", "Together these used 43 vCPU-minutes."]}}